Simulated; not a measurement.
{"material": "amorphous Si₅₉Zn₂₃Y₁₁Na₇ oxide", "nominal_atomic_percent": {"Na": 2.68, "O": 61.69, "Si": 22.61, "Y": 4.21, "Zn": 8.81}, "how_its_cells_were_made": "The learned potential PET-MAD-S 1.6 cooled 6 melts of about 100 atoms (starting temperature 3800 to 4400 K) at 85 to 97 K/ps, with its pressure corrected to DFT's, to 45% of their starting temperature, and then to 300 K in a few ps. VASP, in r²SCAN+rVV10 without spin, then relaxed each glass's atoms and volume at 0 K. Springs kept the hot anions from pairing. So fast a quench leaves more disorder than a real glass has, and the composition may really crystallise or unmix.", "cell": "Number 6 of 6. One cell's values scatter about the glass's.", "atoms_in_the_cell": {"Na": 3, "O": 64, "Si": 23, "Y": 5, "Zn": 9}, "structure": {"method": "A learned potential's quench, last relaxed in r²SCAN+rVV10 by our DFT code.", "cubic_cell_side_angstrom": 11.504, "positions_angstrom": {"Na": [[8.79, 6.6, 7.43], [0.41, 1.49, 10.28], [4.27, 6.64, 4.14]], "O": [[3.9, 1.11, 6.99], [1.91, 3.44, 2.36], [3.0, 7.69, 8.46], [6.44, 6.65, 3.13], [6.17, 5.06, 10.99], [2.59, 9.59, 10.23], [5.21, 8.84, 3.48], [7.68, 2.78, 1.36], [4.57, 11.22, 0.9], [10.12, 4.64, 7.18], [11.06, 1.03, 5.08], [6.44, 0.81, 7.69], [3.78, 6.32, 1.85], [7.91, 5.86, 5.36], [1.73, 5.75, 9.84], [4.82, 4.87, 5.68], [0.62, 3.0, 6.59], [2.35, 0.61, 11.32], [8.01, 11.02, 0.98], [3.39, 10.76, 5.13], [4.21, 5.4, 9.01], [3.68, 7.17, 10.94], [4.16, 3.17, 3.71], [8.88, 8.91, 0.13], [1.29, 9.87, 2.69], [6.58, 4.17, 3.82], [10.12, 1.97, 7.92], [0.26, 0.56, 1.33], [10.79, 2.96, 1.95], [5.76, 10.63, 9.68], [8.39, 4.12, 9.85], [11.21, 7.72, 2.8], [9.74, 1.47, 0.06], [9.3, 2.99, 4.43], [0.77, 3.88, 0.0], [5.28, 3.13, 8.05], [5.77, 0.32, 3.26], [8.54, 0.61, 5.42], [3.05, 1.1, 2.39], [5.98, 8.09, 0.97], [8.19, 6.7, 10.48], [6.53, 1.6, 10.34], [1.43, 0.36, 6.56], [0.79, 9.1, 8.33], [11.0, 9.49, 4.71], [8.75, 5.45, 2.87], [3.28, 8.97, 1.28], [1.99, 2.02, 4.59], [3.09, 10.19, 7.7], [10.22, 10.36, 7.67], [10.48, 6.88, 0.26], [5.83, 2.32, 5.6], [0.22, 3.66, 9.07], [10.03, 8.22, 9.4], [10.21, 9.92, 2.12], [1.39, 7.32, 0.82], [8.26, 11.43, 9.21], [9.54, 0.96, 2.88], [2.7, 3.23, 9.92], [0.18, 5.34, 2.1], [7.81, 8.93, 2.68], [4.5, 2.29, 0.57], [6.92, 5.8, 8.43], [11.05, 10.48, 10.29]], "Si": [[10.92, 3.34, 7.7], [9.42, 7.64, 10.82], [3.54, 1.02, 0.77], [7.41, 5.38, 9.9], [1.42, 4.15, 10.03], [7.48, 5.59, 3.82], [3.04, 11.32, 6.56], [0.91, 1.7, 5.72], [2.79, 2.45, 3.27], [2.36, 9.17, 8.71], [6.69, 0.35, 9.29], [0.58, 3.89, 1.58], [6.35, 8.21, 2.57], [9.59, 1.41, 4.45], [0.01, 6.82, 1.52], [3.0, 7.4, 0.97], [10.44, 1.37, 1.54], [8.7, 9.69, 1.57], [5.32, 3.68, 4.72], [3.15, 6.46, 9.51], [11.36, 9.31, 3.18], [5.33, 1.86, 7.12], [10.86, 9.57, 8.94]], "Y": [[3.85, 10.44, 3.1], [6.44, 1.09, 1.32], [4.81, 3.4, 10.17], [1.22, 10.33, 0.49], [4.73, 9.44, 11.07]], "Zn": [[5.47, 6.16, 0.83], [8.87, 3.65, 2.48], [11.39, 10.49, 6.15], [9.24, 11.23, 10.83], [9.05, 0.5, 7.5], [5.44, 5.11, 7.48], [6.83, 0.63, 4.65], [9.16, 4.44, 5.62], [8.31, 2.75, 11.04]]}}, "density": {"method": "The volume that VASP's r²SCAN+rVV10 gave after the learned potential's quench.", "known_error": "It was 4% from the measured density (root mean square) in 45 oxide glasses and dense films.", "g_per_cm3": 3.02}, "thermal_conductivity": {"method": "Calculated by the harmonic theory of Allen and Feldman, in r²SCAN+rVV10 without spin, by our plane-wave PAW DFT code. That relaxed the cell's atoms again at its volume, to 0.003 eV/Å, and found its force constants by perturbation theory, at 500 eV and Γ. They were interpolated to 4×4×4 wavevectors, with the long-ranged forces of the Born charges. A mode's diffusivity sums its couplings to the others by the heat flux, and we gave that sum's delta function a Gaussian's standard deviation of 1.2 meV, which is four spacings of the lower half of the modes. The modes have Bose–Einstein statistics, and the structure is frozen at every temperature. Anharmonicity, the long free paths of sound waves, any electrons' heat and a film's interfaces are left out.", "known_error": "It usually reads low, and it failed its check on films. For about 55 bulk oxide glasses at room temperature, it gave a median 0.8 of the measured value, and 0.65 to 1.1 for eight in ten. About a quarter of those were measured as diffusivities, which we multiplied by our own heat capacities. For 19 oxide and nitride films the median was 0.8 too, but that range was 0.5 to 1.6, and it predicted the changes between one laboratory's films no better than assuming none. In–Zn and In–Ga–Zn oxides read 0.45 to 0.75, and no oxide of Hf or Zr could be checked. Other temperatures are nearly unchecked, and the cold values can be much lower still, as Si₃N₄'s was at 100 K.", "at_300_k_w_per_m_k": 0.662, "along_x_y_and_z_at_300_k_w_per_m_k": [0.681, 0.641, 0.666], "by_temperature_w_per_m_k": {"100 K": 0.383, "150 K": 0.497, "200 K": 0.572, "250 K": 0.624, "300 K": 0.662, "400 K": 0.715, "500 K": 0.748, "600 K": 0.77}, "notes_on_the_results": {"cautions": ["It had an imaginary mode of 9.4 cm⁻¹ at Γ, and was pushed along that and relaxed again."]}}, "dielectric_response": {"method": "Perturbation theory in r²SCAN+rVV10 by our DFT code, on a shifted 2×2×2 mesh, with the ions' part from the harmonic modes at Γ. One soft mode can dominate that part in a cell.", "known_error": "These weren't themselves checked against measurements. In 356 oxide cells both constants were a median 2% above those of a method in VASP, whose static constant erred by about 25% against measured oxides. That one was 1.6 to 1.8 times too high for five of nine films with much La or Zr, and only 0.4 to 0.6 of the four highest measured constants, those of Nb₂O₅, SrTa₂O₆, LaLuO₃ and a bismuth borate.", "electronic_dielectric_constant": 2.51, "static_dielectric_constant": 6.83, "mean_born_charges_e": {"Na": 1.12, "O": -1.74, "Si": 3.2, "Y": 3.47, "Zn": 1.93}}, "run_times": ["r²SCAN+rVV10 relaxation, perturbation theory with a field and Allen–Feldman sums in our DFT code (104 atoms): 1,109 s on 16 vCPUs (AMD EPYC)."]}